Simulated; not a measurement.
{"formula": "Zr2Co2Ni", "space_group": "C2/c", "property": "plasma frequency and Fermi velocity", "method": {"name": "r²SCAN", "program": "The DFT code and BoltzTraP2 26.3.1", "known_error": "In our tests on 28 metals, its plasma frequencies missed the measured ones by 13% in the median and were mostly too high, most of all in the magnets Fe and FeSn, at 1.7 and 2.6 times the measured."}, "notes": ["BoltzTraP2 interpolated the bands from 3836 irreducible k-points. The sums over the Fermi surface are at 300 K, without spin–orbit coupling. The plasma frequency is Drude's, unscreened. All electrons are taken to have one mean free path λ, which isn't calculated. Correlations that make electrons heavier are left out.", "These are the figures of the magnetic order that is given, and can change much with that order.", "The remaining notes are on the crystal's structure and ground state.", "r²SCAN puts the magnetic metals Cr, Fe and Co too low in energy beside many of their compounds, so one that has been made can seem unstable, most of all where that element is among its competing phases.", "r²SCAN can give a metal moments that are too large, or that the real one lacks, and can choose the wrong order."], "values": {"plasma_frequency_eV": 2.04, "rms_fermi_velocity_1e5_m_per_s": 1.66, "resistivity_times_mean_free_path_1e-16_ohm_m2": 21.8, "lowest_plasma_frequency_eV": 1.68, "highest_plasma_frequency_eV": 2.26, "resistivity_times_mean_free_path_along_best_axis_1e-16_ohm_m2": 18.6, "resistivity_times_mean_free_path_along_worst_axis_1e-16_ohm_m2": 30.2}, "structure": {"cell": {"a": 8.676, "b": 4.907, "c": 7.318, "beta": 105.98}, "sites": [["Zr", "8f", 0.1475, 0.1424, 0.1508], ["Co", "8f", 0.1349, 0.3622, 0.5024], ["Ni", "4e", 0, 0.6806, 0.25]], "relaxed_in": "r²SCAN", "starting_structure": "a calculated one from the Alexandria database"}, "ground_state": {"method": "r²SCAN", "program": "dft", "energy_above_hull_meV_per_atom": 143, "magnetic_order": "antiferromagnetic"}, "notes_on_the_results": {"notes": ["The plasma frequency is 2.26 eV along b, 2.12 at 10° from the normal to the ab plane and 1.68 at 10° from a, with a root mean square of 2.04. On their own k-mesh, these sums have 0.86 states per eV and atom at the Fermi level.", "The resistivity times λ is 18.6 × 10⁻¹⁶ Ω m² along b, 19.7 at 10° from the normal to the ab plane and 30.2 at 10° from a, with a harmonic mean of 21.8."]}, "run_times": {"this_property": ["r²SCAN single point with band energies, 32 runs (20 atoms, 288 k-points, spin-polarised): from 87 s (bands at 74 k-points) to 4.5 min (bands at 274 k-points) on 16 vCPUs, summing to 79 min.", "BoltzTraP2, band interpolation and Boltzmann transport, 4 runs (20 atoms, 26 bands): from 3 s (74 irreducible k-points) to 22 s (1,437 irreducible k-points) on 4 vCPUs, summing to 39 s.", "BoltzTraP2, band interpolation and Boltzmann transport (20 atoms, 26 bands, 3,836 irreducible k-points): 40 s on 32 vCPUs (Intel Xeon).", "Together these used 22 vCPU-hours."]}}